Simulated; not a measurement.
{"formula": "K4UO2(CO3)3", "space_group": "C2/c", "property": "effective masses", "method": {"name": "r²SCAN without spin–orbit coupling or phonons, as the bare bands' conductivity masses, averaged over each edge's carriers at 300 K", "program": "The DFT code and BoltzTraP2 26.3.1"}, "notes": ["A carrier's mass is the harmonic mean over directions.", "The distance to the next band is the least at one k-point, among the states within 0.1 eV of the edge.", "A density-of-states mass gives the effective density of states at 300 K, and can lie under the conductivity mass where a band isn't parabolic.", "Values are capped at 50 mₑ. A heavier mass is only rough, and the interpolation's noise can make it far too light.", "In reality an actinide's 5f bands are much changed by spin–orbit coupling and by correlation, which are left out, so the figures for any edge that is made of them are only a rough guide.", "Coordinates of k are in the reciprocal axes of the conventional cell.", "The remaining notes are on the crystal's structure and ground state.", "Where empty 5f levels set the gap, that in r²SCAN can be far narrower than a hybrid functional's, and we haven't tested it against measurement.", "With spin–orbit coupling a gap in r²SCAN is usually too narrow, so it needn't be nearer the real one than the gap without."], "caution": "Some of these results are doubtful; see the notes after them.", "structure": {"cell": {"a": 10.241, "b": 9.197, "c": 12.228, "beta": 95.02}, "sites": [["K", "8f", 0.1042, 0.1823, 0.0437], ["K", "8f", 0.1844, 0.3476, 0.3448], ["U", "4e", 0, 0.6966, 0.25], ["C", "4e", 0, 0.0091, 0.25], ["C", "8f", 0.1249, 0.4606, 0.5845], ["O", "4e", 0, 0.1455, 0.25], ["O", "8f", 0.042, 0.0675, 0.6703], ["O", "8f", 0.0632, 0.4747, 0.1599], ["O", "8f", 0.103, 0.3204, 0.5773], ["O", "8f", 0.1642, 0.3016, 0.8192], ["O", "8f", 0.1992, 0.4742, 0.0257]], "relaxed_in": "r²SCAN", "starting_structure": "a measured one from the Crystallography Open Database"}, "values": {"electron_mass_mₑ": "over 50", "electron_masses_by_direction_mₑ": {"along c": "over 50", "along b": "over 50", "normal to the bc plane": "over 50"}, "electron_density_of_states_mass_mₑ": "over 50", "conduction_bottom_at": "zone-boundary point k = (0.5, 0.5, −0.5)", "distance_to_the_next_conduction_band_eV": 0.0, "hole_mass_mₑ": "over 50", "hole_masses_by_direction_mₑ": {"at 9° from [10−1]": 45, "along b": "over 50", "at 20° from [101]": "over 50"}, "hole_density_of_states_mass_mₑ": 20, "effective_density_of_valence_states_at_300_K_per_cm3": 2.2e+21, "valence_top_at": "Γ", "distance_to_the_next_valence_band_eV": 0.0}, "ground_state": {"method": "r²SCAN", "program": "dft", "energy_above_hull_meV_per_atom": 0, "magnetic_order": "none"}, "notes_on_the_results": {"notes": ["The conduction band comes within 0.02 eV of its bottom at Γ too.", "Electrons, whose edge lies at the zone-boundary point k = (0.5, 0.5, −0.5): 690 mₑ along c, 19000 along b and 30000 normal to the bc plane, with a harmonic mean of 1900. Their band comes within 0.02 eV of that edge at Γ, where the gap counts as direct. Their density-of-states mass, with all bands and valleys, is 55 mₑ. Two bands meet at the edge.", "Holes, whose edge lies at Γ: 45.4 mₑ at 9° from [10−1], 52 along b and 66 at 20° from [101], with a harmonic mean of 53. Their density-of-states mass, with all bands and valleys, is 19.7 mₑ. At the edge's own wavevector, the next band lies 0.06 eV lower. Among the states within 0.1 eV of the edge, that vertical distance falls to zero.", "The interpolation failed our checks on a uniform k-mesh of 96 points, so these masses are from one of 300, with any finer points near the band edges."], "on_the_method": {"known_error": "We have no test on bands as narrow as its electrons' and holes', whose masses depend strongly on the functional, and whose real carriers often hop as small polarons."}}, "run_times": {"this_property": ["r²SCAN single point with band energies, 8 runs (38 atoms, 16 k-points): from 19 s (bands at 30 k-points) to 2.0 min (bands at 320 k-points) on 16 vCPUs (AMD EPYC), summing to 9.7 min.", "r²SCAN single point with band energies, 2 runs (38 atoms, 16 k-points, bands at 1 k-point): 34 to 45 s each on 4 vCPUs (AMD EPYC).", "BoltzTraP2, band interpolation and Boltzmann transport, 2 runs (38 atoms, 13 bands): 4 s (51 irreducible k-points) and 5 s (162 irreducible k-points) on 4 vCPUs (AMD EPYC).", "Together these used 2.7 vCPU-hours."]}}